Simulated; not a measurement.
{"series": "Responses to fields and strains: ZrO2 with n La on cation sites, n Gd on cation sites and n anion vacancies, in a cell of 32 formula units, stress-free", "what_changes": "the number n", "about": "These values are gathered from the members' own records, and the series may have further members that aren't given here. A pair of members is compared in the methods that have both. The methods disagree on it if two put it in opposite orders, each by more than any stated margin, and it's otherwise too close to tell if one is within that margin. Signs are counted likewise. A percentage is null where the mean size is within the margin. Agreement between methods doesn't show that they're right.", "quantities": [{"quantity": "the polar phase's mean static permittivity", "methods_and_checks": ["DFT, for one domain at 0 K, from structures that the learned potential PET-MAD proposed. Each functional has its own relaxations. Against measurements, the static permittivity of stress-free cells in r²SCAN+rVV10 had errors of −31 to +145% (8 values) in HfO2 and its alloys and −11 to +27% (6 values) in ZrO2 and its alloys."], "members": [{"member": "n = 0 (Zr32O64)", "r²SCAN+rVV10": 25.0, "r²SCAN": 25.8, "PBEsol": 26.4, "LDA": 24.5, "HSE06": 24.8}, {"member": "n = 1 (Zr30LaGdO63)", "r²SCAN+rVV10": 25.6, "r²SCAN": 26.5, "PBEsol": 26.9, "LDA": 25.2, "HSE06": 25.5}, {"member": "n = 2 (Zr28La2Gd2O62)", "note": "In every method the polar cell lies 30 to 31% of the way from the pure phase to the tetragonal phase, so its piezoelectric constants can be far from an undistorted one's. The polar phase's ions don't respond linearly to fields of ±1 MV/cm in r²SCAN+rVV10, so its linear values may hold only for much smaller ones.", "r²SCAN+rVV10": 30.7, "r²SCAN": 29.2, "PBEsol": 32.3, "HSE06": 27.7}], "agreement": {"margin": 0.3, "all methods": {"on_each_member's_sign": {"agree": 3, "disagree": 0}, "on_each_pair's_order": {"agree": 3, "disagree": 0}}, "r²SCAN against r²SCAN+rVV10": {"on_each_member's_sign": {"agree": 3, "disagree": 0}, "on_each_pair's_order": {"agree": 3, "disagree": 0}, "mean_difference": 0.0667, "mean_absolute_difference_as_percent_of_the_mean_size": 3.9, "mean_absolute_difference_in_changes_between_members_as_percent_of_their_mean_size": 42.1}, "PBEsol against r²SCAN+rVV10": {"on_each_member's_sign": {"agree": 3, "disagree": 0}, "on_each_pair's_order": {"agree": 3, "disagree": 0}, "mean_difference": 1.43, "mean_absolute_difference_as_percent_of_the_mean_size": 5.3, "mean_absolute_difference_in_changes_between_members_as_percent_of_their_mean_size": 5.3}, "HSE06 against r²SCAN+rVV10": {"on_each_member's_sign": {"agree": 3, "disagree": 0}, "on_each_pair's_order": {"agree": 3, "disagree": 0}, "mean_difference": -1.1, "mean_absolute_difference_as_percent_of_the_mean_size": 4.1, "mean_absolute_difference_in_changes_between_members_as_percent_of_their_mean_size": 50.9}, "LDA against r²SCAN+rVV10": {"on_each_member's_sign": {"agree": 2, "disagree": 0}, "on_each_pair's_order": {"agree": 1, "disagree": 0}, "mean_difference": -0.45, "mean_absolute_difference_as_percent_of_the_mean_size": 1.8, "mean_absolute_difference_in_changes_between_members_as_percent_of_their_mean_size": 16.7}}}, {"quantity": "the polar phase's e33, in C/m²", "methods_and_checks": ["DFT, for one domain at 0 K, from structures that the learned potential PET-MAD proposed. Each functional has its own relaxations. Signs are for an axis along the polarisation, as counted from the fluorite structure. This quantity wasn't checked against measurements in HfO2 or ZrO2."], "members": [{"member": "n = 0 (Zr32O64)", "r²SCAN+rVV10": -1.66, "r²SCAN": -1.48, "PBEsol": -1.56, "LDA": -1.78, "HSE06": -1.41}, {"member": "n = 1 (Zr30LaGdO63)", "r²SCAN+rVV10": -1.76, "r²SCAN": -1.55, "PBEsol": -1.63, "LDA": -1.89, "HSE06": -1.45}, {"member": "n = 2 (Zr28La2Gd2O62)", "note": "In every method the polar cell lies 30 to 31% of the way from the pure phase to the tetragonal phase, so its piezoelectric constants can be far from an undistorted one's. The polar phase's ions don't respond linearly to fields of ±1 MV/cm in r²SCAN+rVV10, so its linear values may hold only for much smaller ones.", "r²SCAN": -0.19, "PBEsol": 0.31, "HSE06": -0.09}]}, {"quantity": "the polar phase's d33 with its plane clamped, in pm/V", "methods_and_checks": ["DFT, for one domain at 0 K, from structures that the learned potential PET-MAD proposed. Each functional has its own relaxations. Signs are for an axis along the polarisation, as counted from the fluorite structure. This quantity wasn't checked against measurements in HfO2 or ZrO2."], "members": [{"member": "n = 0 (Zr32O64)", "r²SCAN+rVV10": -4.43, "r²SCAN": -3.9, "PBEsol": -4.29, "LDA": -4.76, "HSE06": -3.56}, {"member": "n = 1 (Zr30LaGdO63)", "r²SCAN+rVV10": -5.07, "r²SCAN": -4.39, "PBEsol": -4.81, "LDA": -5.42, "HSE06": -3.94}, {"member": "n = 2 (Zr28La2Gd2O62)", "note": "In every method the polar cell lies 30 to 31% of the way from the pure phase to the tetragonal phase, so its piezoelectric constants can be far from an undistorted one's. The polar phase's softest strain has a modulus of 27 GPa in r²SCAN+rVV10, 43 GPa in r²SCAN, 26 GPa in PBEsol and 45 GPa in HSE06, so the constants d that involve it are uncertain. The polar phase's ions don't respond linearly to fields of ±1 MV/cm in r²SCAN+rVV10, so its linear values may hold only for much smaller ones.", "r²SCAN": 0.2, "PBEsol": 3.0, "HSE06": 0.39}]}, {"quantity": "the tetragonal phase's mean static permittivity", "methods_and_checks": ["DFT, for one domain at 0 K, from structures that the learned potential PET-MAD proposed. Each functional has its own relaxations. Against measurements, the static permittivity of stress-free cells in r²SCAN+rVV10 had errors of −31 to +145% (8 values) in HfO2 and its alloys and −11 to +27% (6 values) in ZrO2 and its alloys."], "members": [{"member": "n = 0 (Zr32O64)", "r²SCAN+rVV10": 48.7, "r²SCAN": 56.8, "PBEsol": 51.5, "LDA": 40.2, "HSE06": 52.3}, {"member": "n = 1 (Zr30LaGdO63)", "r²SCAN+rVV10": 46.8, "r²SCAN": 54.0, "PBEsol": 50.3, "LDA": 38.9, "HSE06": 49.5}, {"member": "n = 2 (Zr28La2Gd2O62)", "r²SCAN+rVV10": 35.3, "r²SCAN": 45.1, "PBEsol": 37.2, "LDA": 32.3, "HSE06": 41.4}], "agreement": {"margin": 0.4, "all methods": {"on_each_member's_sign": {"agree": 3, "disagree": 0}, "on_each_pair's_order": {"agree": 3, "disagree": 0}}, "r²SCAN against r²SCAN+rVV10": {"on_each_member's_sign": {"agree": 3, "disagree": 0}, "on_each_pair's_order": {"agree": 3, "disagree": 0}, "mean_difference": 8.37, "mean_absolute_difference_as_percent_of_the_mean_size": 19.2, "mean_absolute_difference_in_changes_between_members_as_percent_of_their_mean_size": 19.4}, "PBEsol against r²SCAN+rVV10": {"on_each_member's_sign": {"agree": 3, "disagree": 0}, "on_each_pair's_order": {"agree": 3, "disagree": 0}, "mean_difference": 2.73, "mean_absolute_difference_as_percent_of_the_mean_size": 6.3, "mean_absolute_difference_in_changes_between_members_as_percent_of_their_mean_size": 11.9}, "LDA against r²SCAN+rVV10": {"on_each_member's_sign": {"agree": 3, "disagree": 0}, "on_each_pair's_order": {"agree": 3, "disagree": 0}, "mean_difference": -6.47, "mean_absolute_difference_as_percent_of_the_mean_size": 14.8, "mean_absolute_difference_in_changes_between_members_as_percent_of_their_mean_size": 41.0}, "HSE06 against r²SCAN+rVV10": {"on_each_member's_sign": {"agree": 3, "disagree": 0}, "on_each_pair's_order": {"agree": 3, "disagree": 0}, "mean_difference": 4.13, "mean_absolute_difference_as_percent_of_the_mean_size": 9.5, "mean_absolute_difference_in_changes_between_members_as_percent_of_their_mean_size": 25.4}}}, {"quantity": "the monoclinic phase's mean static permittivity", "methods_and_checks": ["DFT, for one domain at 0 K, from structures that the learned potential PET-MAD proposed. Each functional has its own relaxations. Against measurements, the static permittivity of stress-free cells in r²SCAN+rVV10 had errors of −31 to +145% (8 values) in HfO2 and its alloys and −11 to +27% (6 values) in ZrO2 and its alloys."], "members": [{"member": "n = 0 (Zr32O64)", "r²SCAN+rVV10": 19.8, "r²SCAN": 20.1, "PBEsol": 20.6, "LDA": 19.5, "HSE06": 19.2}, {"member": "n = 1 (Zr30LaGdO63)", "r²SCAN+rVV10": 20.2, "r²SCAN": 20.6, "PBEsol": 21.1, "LDA": 19.8, "HSE06": 19.8}, {"member": "n = 2 (Zr28La2Gd2O62)", "r²SCAN+rVV10": 20.7, "r²SCAN": 21.1, "PBEsol": 21.4, "LDA": 20.1, "HSE06": 20.2}], "agreement": {"margin": 0.2, "all methods": {"on_each_member's_sign": {"agree": 3, "disagree": 0}, "on_each_pair's_order": {"agree": 3, "disagree": 0}}, "r²SCAN against r²SCAN+rVV10": {"on_each_member's_sign": {"agree": 3, "disagree": 0}, "on_each_pair's_order": {"agree": 3, "disagree": 0}, "mean_difference": 0.367, "mean_absolute_difference_as_percent_of_the_mean_size": 1.8, "mean_absolute_difference_in_changes_between_members_as_percent_of_their_mean_size": 11.1}, "PBEsol against r²SCAN+rVV10": {"on_each_member's_sign": {"agree": 3, "disagree": 0}, "on_each_pair's_order": {"agree": 3, "disagree": 0}, "mean_difference": 0.8, "mean_absolute_difference_as_percent_of_the_mean_size": 4.0, "mean_absolute_difference_in_changes_between_members_as_percent_of_their_mean_size": 22.2}, "LDA against r²SCAN+rVV10": {"on_each_member's_sign": {"agree": 3, "disagree": 0}, "on_each_pair's_order": {"agree": 3, "disagree": 0}, "mean_difference": -0.433, "mean_absolute_difference_as_percent_of_the_mean_size": 2.1, "mean_absolute_difference_in_changes_between_members_as_percent_of_their_mean_size": 33.3}, "HSE06 against r²SCAN+rVV10": {"on_each_member's_sign": {"agree": 3, "disagree": 0}, "on_each_pair's_order": {"agree": 3, "disagree": 0}, "mean_difference": -0.5, "mean_absolute_difference_as_percent_of_the_mean_size": 2.5, "mean_absolute_difference_in_changes_between_members_as_percent_of_their_mean_size": 22.2}}}]}